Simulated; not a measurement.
{"formula": "Ga2Te5", "space_group": "I4/m", "property": "refractive index and optical absorption", "method": {"name": "r²SCAN+rVV10 by independent particles, moved to HSE06's gap, without excitons, local fields, phonons or spin–orbit coupling", "program": "dft", "known_error": "In our tests on 54 crystals with direct gaps over 1.2 eV, it missed the refractive index measured below the gap by 3% on average, while Abbe numbers were about a quarter too high, and absorption near the edge was often only half the measured."}, "notes": ["Local fields, which are strong in a molecule or a molecular ion, would lower the index most along its bonds, and can halve the birefringence. If p, d or f levels of Te form a band edge, spin–orbit coupling mixes them, which can shrink the spread between polarisations.", "The onsets share the error of HSE06's gap. In our tests on 150 semiconductors to which it gave 1 to 4 eV, HSE06 missed the measured gap by 0.3 eV on average, and was up to about 1 eV too narrow in ionic ones.", "Coordinates of k are in the reciprocal axes of the conventional cell.", "The remaining notes are on the crystal's structure and ground state.", "Without spin–orbit coupling, a narrow gap in r²SCAN+rVV10 of a compound of Sb, Te, Hg or Tl can be too wide as well as too narrow."], "caution": "Some of these results are doubtful; see the notes after them.", "structure": {"cell": {"a": 8.011, "c": 6.86}, "sites": [["Ga", "4d", 0, 0.5, 0.25], ["Te", "2a", 0, 0, 0], ["Te", "8h", 0.1851, 0.33, 0]], "relaxed_in": "r²SCAN+rVV10", "starting_structure": "a calculated one from the Materials Project"}, "values": {"refractive_index_at_long_wavelengths": 3.63, "electronic_permittivity": 13.1, "refractive_index_at_589_nm": 5.18, "refractive_index_at_589_nm_by_polarisation": {"across c": 5.76, "along c": 3.77}, "birefringence_at_long_wavelengths": 0.733, "birefringence_at_589_nm": 1.988, "abbe_number": null, "onset_of_direct_absorption_at_1_per_μm_eV": 1.62, "onset_above_band_gap_eV": 0.1, "onset_of_direct_absorption_at_10_per_μm_eV": 2.09, "direct_absorption_at_589_nm_per_μm": 11, "efficiency_of_an_ideal_solar_cell_0.5_μm_thick_by_direct_absorption_percent": 27.2}, "ground_state": {"method": "r²SCAN+rVV10", "program": "dft", "energy_above_hull_meV_per_atom": 0, "magnetic_order": "none"}, "notes_on_the_results": {"notes": ["Every transition is moved up by 0.34 eV, which makes the least direct gap 1.56 eV, as in HSE06. The band gap in HSE06 is 1.52 eV, and without phonons nothing is absorbed between the two.", "The transition across r²SCAN+rVV10's least direct gap, at a point near k = (0.5, 0.5, 0.24), is allowed: its Kane energy 2|p|²/m is 1.1 eV, as a mean over polarisations (1.7 across c and 0.00 along c).", "Some polarisation reaches 1 per μm at 1.59 eV, and at 1.99 eV all of them do, a spread of 0.40 eV. By axis, it is first reached at 1.59 eV across c and 1.99 eV along c.", "Up to 9 eV, the mean ε₂, smoothed, has peaks of 27 at 2.9 eV and 9.2 at 6.1 eV.", "Light of 589 nm lies above the direct gap, so the index there is the real part of a complex one, which we haven't tested and which can change fast with the wavelength. The mean index rises by 0.5459 from 656 to 486 nm, for an Abbe number of 7.6, which doesn't count, since the crystal absorbs at or near those wavelengths.", "Sunlight (AM1.5G) offers 28.3 mA/cm² above the band gap of 1.52 eV, of which a film 500 nm thick on a mirror, with no reflection at its front, absorbs 24.3. With only the radiative loss of a perfect absorber with that gap, a film's efficiency would be 27.2%.", "Spin–orbit coupling, which is left out, narrows the least direct gap by 0.07 eV, and may move the onsets by as much.", "The remaining notes are on the crystal's structure and ground state.", "Only estimates put some other structures of this formula higher, so one may still be lower. They rest on stored DFT results in the DFT code's r²SCAN, shifted by a fit to the scale of the DFT code's r²SCAN+rVV10. Only the shift depends on structures that a learned potential relaxed."]}, "run_times": {"this_property": ["HSE06 single point with band energies (7 atoms, 4×4×4 k-mesh, bands at 4 k-points): 77 s on 16 vCPUs (AMD EPYC).", "r²SCAN+rVV10 single point with independent-particle optics, 2 runs (7 atoms, 72 k-points): 14 s (1 k-point for the optics, 12 empty bands) and 5.5 min (39 empty bands) on 4 vCPUs (Intel Xeon).", "Together these used 43 vCPU-minutes."]}}